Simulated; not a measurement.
{"formula": "CsMg(NH)(NH2)", "space_group": "Pnma", "property": "electric field gradients and quadrupole couplings", "method": {"name": "r²SCAN", "program": "dft", "known_error": "In our tests on 74 crystals, 83 quadrupole couplings of various elements lay typically 10% from the measured ones, and within 25% four times in five, though small ones can be far off."}, "notes": ["The gradients are for atoms at rest. Vzz is the tensor's principal value of largest size. A coupling is the size of eQVzz/h, for the isotope's tabulated quadrupole moment Q (Stone, IAEA, INDC(NDS)-0833, 2021). A site's number counts its element's sites in the structure's order.", "Our tests had no ²H, and no ¹⁴N in a molecule. Where water or a CH₃, NH₃ or NH₄ group turns, a measured coupling is an average, and can be far smaller.", "The remaining notes are on the crystal's structure and ground state.", "The gap in r²SCAN is typically 20 to 30% too narrow, by our tests."], "caution": "Some of these results are doubtful; see the notes after them.", "values": {"sites": {"Cs": {"Vzz_1e21_V_per_m2": -12.4, "asymmetry": 0.11, "isotope": "133Cs", "quadrupole_coupling_size_MHz": 1.02, "highest_NQR_line_MHz": 0.219}, "Mg": {"Vzz_1e21_V_per_m2": 1.41, "asymmetry": 0.44, "isotope": "25Mg", "quadrupole_coupling_size_MHz": 6.78, "highest_NQR_line_MHz": 1.96}, "N1": {"Vzz_1e21_V_per_m2": -7.41, "asymmetry": 0.82, "Vzz_axis": "at 89° to the line to its nearest atom, an H", "isotope": "14N", "quadrupole_coupling_size_MHz": 3.66, "highest_NQR_line_MHz": 3.49}, "N2": {"Vzz_1e21_V_per_m2": 6.14, "asymmetry": 0.07, "Vzz_axis": "towards a neighbouring H", "isotope": "14N", "quadrupole_coupling_size_MHz": 3.04, "highest_NQR_line_MHz": 2.33}, "H1": {"Vzz_1e21_V_per_m2": 4.06, "asymmetry": 0.01, "isotope": "2H", "quadrupole_coupling_size_MHz": 0.281, "highest_NQR_line_MHz": 0.211}, "H2": {"Vzz_1e21_V_per_m2": 3.92, "asymmetry": 0.11, "isotope": "2H", "quadrupole_coupling_size_MHz": 0.271, "highest_NQR_line_MHz": 0.211}}}, "structure": {"cell": {"a": 10.003, "b": 3.761, "c": 10.344}, "sites": [["Cs", "4c", 0.1792, 0.25, 0.1201], ["Mg", "4c", 0.4856, 0.25, 0.8969], ["N", "4c", 0.0643, 0.25, 0.7909], ["N", "4c", 0.1031, 0.25, 0.4352], ["H", "4c", 0.2034, 0.25, 0.4171], ["H", "8d", 0.119, 0.0378, 0.8217]], "relaxed_in": "r²SCAN", "starting_structure": "a guess, made by putting other elements into another crystal's structure, and relaxing or resizing it with learned potentials"}, "ground_state": {"method": "r²SCAN", "program": "dft", "energy_above_hull_meV_per_atom": 0, "magnetic_order": "none"}, "notes_on_the_results": {"notes": ["By Löwdin's projections, N1's p orbital along the axis of Vzz holds 1.75 electrons, and the two across it 1.37 each on average; N2's p orbital along the axis of Vzz holds 1.35 electrons, and the two across it 1.71 each on average. These counts move charge from anions to cations, so they compare only between sites with like neighbours, and to about 0.03 electron. In our tests such counts followed large changes of a gradient, but not always those of about 10%.", "Where the asymmetry is near 1, Vzz's sign and axis say little."]}, "run_times": {"this_property": ["r²SCAN single point with electric field gradients (28 atoms, 96 k-points): 7 s on 16 vCPUs (Intel Xeon).", "r²SCAN single point (28 atoms, 96 k-points): 10 s on 16 vCPUs (AMD EPYC).", "Together these used 4.5 vCPU-minutes."]}}